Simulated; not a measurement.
{"formula": "Ca4Mg3Ag", "space_group": "P4/mmm", "property": "surface energy and work function", "of": {"face": "(1 0 0)", "terminations": ["4 Ca, with Mg3Ag at 1.94 Å beneath it as cut", "Mg3Ag, with 4 Ca at 1.94 Å beneath it as cut"]}, "method": {"name": "r²SCAN on a slab", "program": "dft", "known_error": "In our r²SCAN tests, work functions were 0.2 eV too low on average and up to 0.7 (37 faces of 16 crystals), and five elements' mean surface energies within 21% of measurement; compounds' are untested."}, "notes": ["The surface stress is rough: in our test on one face of a metal, it went from 0.8 to 1.9 N/m with the mesh and the thickness.", "The cut breaks 19.6 Ca–Mg (3.41 to 3.44 Å), 6.5 Ca–Ag (3.25 Å) and 6.5 Ca–Ca (3.87 Å) bonds per nm², for the two new faces together.", "The slab's two sides differ, so its energy and stress are their means, and any pair of numbers is in the order of the terminations.", "The slab is bare and stoichiometric. A learned potential (PET-OMat) chose its cut and starting positions, from which r²SCAN relaxed it, with its middle held. A reconstruction may have been missed, and no other thickness was tried."], "values": {"mean_surface_energy_J_per_m2": 0.73, "work_function_eV": [2.94, 3.51], "mean_tensile_surface_stress_averaged_over_directions_N_per_m": 0.6, "outer_atoms_move_out_from_slab_middle_A": [{"Ca": {"least": -0.13, "greatest": 0.06}}, {"Mg": 0.08, "Ag": -0.37}]}, "structure": {"cell": {"a": 3.874, "c": 15.772}, "sites": [["Ca", "2g", 0, 0, 0.1291], ["Ca", "2g", 0, 0, 0.389], ["Mg", "1c", 0.5, 0.5, 0], ["Mg", "2h", 0.5, 0.5, 0.2574], ["Ag", "1d", 0.5, 0.5, 0.5]], "relaxed_in": "r²SCAN", "starting_structure": "a calculated one from the Alexandria database", "slab": {"atoms": 24, "thickness_A": 11.6, "surface_cell": {"a": 3.87, "b": 15.77, "gamma": 90.0}}}, "ground_state": {"method": "r²SCAN", "program": "dft", "energy_above_hull_meV_per_atom": 42, "magnetic_order": "none"}, "notes_on_the_results": {"notes": ["Another cut of this face gives 0.8 J/m²."]}, "run_times": {"this_property": ["The learned potential PET-OMat, first guess at the structure, which DFT may not use (8 atoms): 7 s on 4 vCPUs (Intel Xeon).", "The learned potential PET-OMat, screening and relaxations of candidate slabs, 3 runs (at most 112 atoms): from 22 s (1 face) to 4.7 min (15 faces) on 16 vCPUs (AMD EPYC), summing to 5.8 min.", "r²SCAN relaxation in a fixed cell, 3 runs (cell with vacuum): from 43 s (24 atoms, 30 k-points, 3 steps) to 98 s (32 atoms, 20 k-points, 4 steps) on 16 vCPUs (Intel Xeon), summing to 3.5 min.", "r²SCAN relaxation in a fixed cell, 2 runs (8 atoms, 100 k-points, cell with vacuum): 30 s (3 steps) and 40 s (4 steps) on 4 vCPUs (Intel Xeon).", "r²SCAN single point, 3 runs (cell with vacuum): from 68 s (24 atoms, 56 k-points) to 2.1 min (32 atoms, 42 k-points) on 16 vCPUs (Intel Xeon), summing to 5.0 min.", "r²SCAN single point, 5 runs (8 atoms): from 37 s (980 k-points) to 86 s (1,008 k-points) on 4 vCPUs (Intel Xeon), summing to 4.8 min.", "Together these used 4.2 vCPU-hours.", "These runs were for 5 cuts of its faces together."]}}